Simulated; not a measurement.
{"formula": "Ca3Pt2Zn2As4", "space_group": "P-3m1", "property": "electric field gradients and quadrupole couplings", "method": {"name": "r²SCAN", "program": "dft", "known_error": "In our tests on 74 crystals, 83 quadrupole couplings of various elements lay typically 10% from the measured ones, and within 25% four times in five, though small ones can be far off."}, "notes": ["The gradients are for atoms at rest. Vzz is the tensor's principal value of largest size. A coupling is the size of eQVzz/h, for the isotope's tabulated quadrupole moment Q (Stone, IAEA, INDC(NDS)-0833, 2021). A site's number counts its element's sites in the structure's order.", "Spin–orbit coupling is left out, which can move the gradients at and beside Pt. In our tests it moved some heavy elements' by next to nothing, and Bi's in Bi₂Se₃ by over half."], "caution": "Some of these results are doubtful; see the notes after them.", "values": {"sites": {"Ca1": {"Vzz_1e21_V_per_m2": -0.64, "asymmetry": 0.0, "isotope": "43Ca", "quadrupole_coupling_size_MHz": 0.633, "highest_NQR_line_MHz": 0.136}, "Ca2": {"Vzz_1e21_V_per_m2": -0.28, "asymmetry": 0.0, "isotope": "43Ca", "quadrupole_coupling_size_MHz": 0.28, "highest_NQR_line_MHz": 0.06}, "Pt": {"Vzz_1e21_V_per_m2": null}, "Zn": {"Vzz_1e21_V_per_m2": 0.13, "asymmetry": 0.0, "isotope": "67Zn", "quadrupole_coupling_size_MHz": 0.375, "highest_NQR_line_MHz": 0.112}, "As1": {"Vzz_1e21_V_per_m2": -2.25, "asymmetry": 0.0, "Vzz_axis": "along c (towards a neighbouring Zn)", "isotope": "75As", "quadrupole_coupling_size_MHz": 17.0, "highest_NQR_line_MHz": 8.48}, "As2": {"Vzz_1e21_V_per_m2": -5.88, "asymmetry": 0.0, "Vzz_axis": "along c", "isotope": "75As", "quadrupole_coupling_size_MHz": 44.2, "highest_NQR_line_MHz": 22.1}}}, "structure": {"cell": {"a": 4.187, "c": 15.412}, "sites": [["Ca", "1a", 0, 0, 0], ["Ca", "2c", 0, 0, 0.2734], ["Pt", "2d", "1/3", "2/3", 0.1351], ["Zn", "2d", "1/3", "2/3", 0.5594], ["As", "2d", "1/3", "2/3", 0.3919], ["As", "2d", "1/3", "2/3", 0.8602]], "relaxed_in": "r²SCAN", "starting_structure": "a calculated one, made by putting other elements into a structure from the Materials Project or the Crystallography Open Database and relaxing it with the learned potential PET-OMat"}, "ground_state": {"method": "r²SCAN", "program": "dft", "energy_above_hull_meV_per_atom": 30, "magnetic_order": "none"}, "notes_on_the_results": {"notes": ["In 10²¹ V/m², Vzz comes out as +21.1 (asymmetry 0.00) at Pt. That isn't given as a value, since it's what is left of large parts that cancel, on which our codes have disagreed.", "At As2, a coarser mesh of k-points changes the gradient by 9%.", "By Löwdin's projections, As1's p orbital along the axis of Vzz holds 1.54 electrons, and the two across it 1.51 each on average; As2's p orbital along the axis of Vzz holds 1.43 electrons, and the two across it 1.25 each on average. These counts move charge from anions to cations, so they compare only between sites with like neighbours, and to about 0.03 electron. In our tests an imbalance of under 0.2 electron followed the gradient poorly.", "At Ca1, Ca2 and Zn, a coarser mesh of k-points may change the gradient by up to a quarter, or by 0.04 × 10²¹ V/m² where it is small."]}, "run_times": {"this_property": ["r²SCAN single point with electric field gradients, 2 runs (11 atoms): 10 s (576 k-points) and 13 s (972 k-points) on 16 vCPUs (AMD EPYC).", "r²SCAN single point (11 atoms, 576 k-points): 13 s on 16 vCPUs (AMD EPYC).", "Together these used 9.6 vCPU-minutes."]}}